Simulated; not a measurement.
{"formula": "TiWRe", "space_group": "Cmcm", "property": "relaxed structure and formation energy", "method": {"name": "r²SCAN", "program": "our DFT code", "known_error": "On alloys and other crystals with few anions or none in our tests, it missed measured formation enthalpies by 0.05 eV per atom and volumes by 1.5% on average. Its competing phases and elements may have used any of our builds. Put on one zero, their energies agreed within 0.13 meV per atom in nine of ten, but about one magnetic run in fifty ended in another state."}, "notes": ["A learned potential took the relaxation's first steps, and DFT finished it. No distortion of lower symmetry was looked for, except any that an order of spins or orbitals brings, so the crystal may be unstable against one.", "The values with spin–orbit coupling rest on a further run, with no atom moved. All the others leave it out. In our tests on six compounds, our DFT code and VASP differed by 0.01 eV per atom on average in the coupling's effect on the formation energy.", "The hull is built from a list of measured and predicted phases of these elements, in the same method. Most of those were relaxed by a learned potential and then loosely by DFT, which in a few left the potential's cell as it was.", "In our tests the cohesive energies of 22 transition metals missed by 0.4 eV per atom on average, and a compound carries its elements' errors in proportion.", "The states at the Fermi level are averaged over about 0.1 eV.", "The formation energy is relative to ω-Ti (lower in r²SCAN than its usual form), bcc W and hcp Re.", "Our list of phases has no other structure of this formula, so none was compared."], "structure": {"cell": {"a": 3.124, "b": 13.463, "c": 4.382}, "sites": [["Ti", "4c", 0, 0.0798, 0.25], ["W", "4c", 0, 0.7548, 0.25], ["Re", "4c", 0, 0.4144, 0.25]], "relaxed_in": "r²SCAN", "before_relaxation": {"source": "a calculated one from the Alexandria database", "space_group": "Cmcm", "cell": {"a": 3.141, "b": 13.484, "c": 4.405}, "sites": [["Ti", "4c", 0, 0.08, 0.25], ["W", "4c", 0, 0.7545, 0.25], ["Re", "4c", 0, 0.4148, 0.25]]}}, "values": {"formation_energy_eV_per_atom": -0.36, "energy_above_hull_meV_per_atom": 0, "cohesive_energy_eV_per_atom": 7.09, "band_gap_eV": 0.0, "states_at_fermi_level_per_eV_per_atom": 0.39, "unenhanced_sommerfeld_coefficient_mJ_per_K2_per_mol_of_atoms": 0.92, "density_g_per_cm3": 15.06, "volume_Å3_per_atom": 15.36, "magnetic_order": "none", "formation_energy_with_spin_orbit_eV_per_atom": -0.339, "band_gap_with_spin_orbit_eV": 0.0, "states_at_fermi_level_with_spin_orbit_per_eV_per_atom": 0.39, "dimensions_of_bonding": 3, "is_polar": false, "nearest_neighbours_Å": {"W–Re": 2.66, "Ti–Re": 2.69}, "neighbours": {"Ti": "6 Re (4 at 2.69 and 2 at 2.72 Å), 4 W (2 at 2.83 and 2 at 3.12 Å) and 4 Ti (2 at 3.07 and 2 at 3.12 Å)", "W": "4 Re (2 at 2.66 and 2 at 3.16 Å), 6 W (4 at 2.69 and 2 at 3.12 Å) and 4 Ti (2 at 2.83 and 2 at 3.12 Å)", "Re": "4 W (2 at 2.66 and 2 at 3.16 Å), 6 Ti (4 at 2.69 and 2 at 2.72 Å) and 4 Re (2 at 3.12 and 2 at 3.18 Å)"}, "lowest_mixture_of_other_formulas": [{"formula": "Ti3W2Re3", "space_group": "Immm", "share_of_atoms": 0.849, "formation_energy_eV_per_atom": -0.383, "structure_is_from": "Alexandria"}, {"formula": "TiW15", "space_group": "Pm-3m", "share_of_atoms": 0.121, "formation_energy_eV_per_atom": -0.043, "structure_is_from": "our own calculations"}, {"formula": "TiWRe2", "space_group": "Fm-3m", "share_of_atoms": 0.03, "formation_energy_eV_per_atom": -0.399, "structure_is_from": "the Materials Project"}], "energy_above_that_mixture_meV_per_atom": -18}, "notes_on_the_results": {"notes": ["The relaxed crystal is itself among the listed phases, one from Alexandria.", "No lower state came from starting with parallel spins."]}, "run_times": {"relaxation_and_ground_state": ["The learned potential PET-MAD, first guess at the structure, which DFT may not use (6 atoms): 13 s on 4 vCPUs (AMD EPYC).", "Our DFT code, r²SCAN single point, 5 runs (6 atoms): from 5 s (360 k-points, light settings) to 30 s (135 k-points, spin-polarised) on 4 vCPUs, summing to 76 s.", "Our DFT code, r²SCAN relaxation (6 atoms, 450 k-points, 7 steps): 4 s on one H100 GPU.", "Our DFT code, r²SCAN relaxation (6 atoms, 972 k-points, 5 steps): 18 s on 4 vCPUs (AMD EPYC 9R45).", "Our DFT code, r²SCAN single point with band energies (6 atoms, 560 k-points, bands at 375 k-points): 12 s on 16 vCPUs (Intel Xeon).", "Our DFT code, r²SCAN single point with density of states (6 atoms, 288 k-points, 2,304-point k-mesh for the density of states): 22 s on 4 vCPUs (Intel Xeon Platinum 8488C).", "Our DFT code, r²SCAN+SOC single point with density of states (6 atoms, 288 k-points, 2,304-point k-mesh for the density of states): 4 s on one H100 GPU.", "Together these used 12 vCPU-minutes and 7 s of an H100."]}}